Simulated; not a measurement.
{"formula": "Te", "space_group": "R-3", "property": "point defect", "of": {"defect": "interstitial Te"}, "method": {"name": "r²SCAN+rVV10 supercell at one k-point, searched from several starting structures in PBEsol, corrected for its size, and set against HSE06's band edges", "program": "VASP 6.6.1, with our DFT code for the band edges and the permittivity, and pydefect 0.10.1 for the correction"}, "notes": ["Charges from 0 to −2 were calculated, in a supercell of 48 atoms whose images lie 12.2 Å apart. There, at one mean-value k-point, away from Γ, VASP relaxed ten defect structures with PBEsol, and then, with r²SCAN+rVV10, the best at each charge that the defect held. A relaxation stops, often at its first step in the second functional, once it is predicted to gain under 4 meV more in the first or 8 meV in the second, and that gain is counted. One that runs out of steps may have up to 50 meV left. The size correction (after Kumagai and Oba) uses a static permittivity of 20 to 68 by axis.", "Only the nearest neighbours are listed, so longer bonds may be left out.", "The remaining notes are on the crystal's structure and ground state.", "Without spin–orbit coupling, a narrow gap in r²SCAN+rVV10 of a compound of Sb, Te, Hg or Tl can be too wide as well as too narrow."], "caution": "Some of these results are doubtful; see the notes after them.", "structure": {"cell": {"a": 12.228, "c": 4.813}, "sites": [["Te", "18f", 0.0377, 0.2191, 0.1476]], "relaxed_in": "r²SCAN+rVV10", "starting_structure": "a calculated one from the Alexandria database"}, "values": {"host_band_gap_eV": 0.89, "stable_charges": null, "transition_levels": [{"charges": "0/-2", "above_valence_band_eV": 0.58, "below_conduction_band_eV": 0.31}], "formation_energy_with_fermi_level_at_valence_band_top_eV": {"0": 1.22, "-2": 2.39}, "formation_energy_with_fermi_level_in_mid_gap_eV": 1.22, "growth_for_these_energies": {"favours_the_defect": "most", "chemical_potentials_from_elements_at_0_K_eV": {"Te": 0.0}, "in_equilibrium_with": ["elemental Te"]}}, "ground_state": {"method": "r²SCAN+rVV10", "program": "our DFT code", "energy_above_hull_meV_per_atom": 27, "magnetic_order": "none"}, "notes_on_the_results": {"notes": ["Aligned by the mean electrostatic potential, HSE06's valence-band top lies 0.19 eV below r²SCAN+rVV10's, and its conduction-band bottom 0.13 eV above r²SCAN+rVV10's, whose gap is 0.58 eV with the supercell's settings. These values leave out spin–orbit coupling, which narrows the ground state's gap by 0.02 eV. Unless it is said below, a deep level stays put while those edges move, so its depth changes by that edge's shift.", "The level (0/−2) is where those two charges cross, but the charge −1 may be stable between them, since not every starting structure settled in the search for a distortion that traps its hole. The charge of 0 may not be stable at all, since the state at a charge of −1 may lie lower.", "At a charge of −2, it has 6 Te at 3.11 to 3.21 Å. At a charge of 0, it has 6 Te at 2.94 to 3.27 Å.", "These energies put the crystal 24 meV per atom above its competing phases of other formulas, which is within the functional's error, so it is taken as level with them, which narrows the chemical potentials' range or fixes them.", "At a charge of 0 at least one starting structure didn't settle, or rearranged the whole cell, and is left out. No run was made at a positive charge, since the search stops where PBEsol shows no level of the defect's own for more holes, so such a state isn't ruled out. Not every starting structure settled in the search for a distortion that traps a hole at a charge of −2, so a lower state at a charge of −1 may have been missed.", "These further numbers aren't settled. With a calculated band mass of 0.22 free-electron masses, a hydrogen-like model would bind the hole at a charge of −1 by under 0.01 eV.", "A separate search, for the crystal's doping limits, found this defect lower, with a formation energy at the valence-band top of 0.97 eV at a charge of +4, 0.96 eV at +3 and 0.32 eV at +2. So which charges are stable isn't settled, nor is any level or energy that this undercuts.", "These numbers aren't settled, and are only for information. The charges that came out stable are 0 and −2.", "The remaining notes are on the crystal's structure and ground state.", "The crystal lies 27 meV per atom above another structure of this formula, a measured one (COD 9008580) in space group P3_221, whose strongest bonds, judged by their lengths, form chains."], "on_the_method": {"known_error": "This sort of defect wasn't checked systematically, but donors' levels deeper than 0.1 eV were 0.4 eV from measured ones on average, and anion vacancies' 0.6 eV; formation energies were 0.5 eV off for Schottky and Frenkel pairs, nearly all in halides, and a like calculation of neutral oxygen vacancies was 0.8 eV off."}}, "run_times": {"this_property": ["Our DFT code, r²SCAN single point, 2 runs (6 atoms): 6 s (54 k-points) and 9 s (200 k-points) on 4 vCPUs (AMD EPYC).", "Our DFT code, r²SCAN single point with band energies, 6 runs (6 atoms, 112 k-points): from 7 s (bands at 23 k-points) to 18 s (bands at 135 k-points) on 4 vCPUs (AMD EPYC), summing to 63 s.", "Our DFT code, HSE06 single point with band energies (6 atoms, 112 k-points, bands at 12 k-points): 2.9 min on 16 vCPUs (AMD EPYC).", "Our DFT code, r²SCAN single point with band energies (6 atoms, 112 k-points, bands at 4 k-points): 7 s on 4 vCPUs (AMD EPYC).", "Our DFT code, r²SCAN DFPT Γ-point phonons, permittivity and Born charges with their ground state (6 atoms, 200 k-points, 2,048-point k-mesh for the density and further k-points of its own for the field's response): 2.1 min on 16 vCPUs (AMD EPYC).", "pydefect, finite-size charge corrections, 5 runs: 2 to 4 s each on 4 vCPUs (Intel Xeon), summing to 13 s.", "Its runs, timed or not, include those on the perfect crystal, and any on an element, but not those behind its hull of competing phases."]}}